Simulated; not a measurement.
{"formula": "RbCr3F9", "space_group": "P6/mmm", "property": "Bader charges", "method": {"name": "r²SCAN+U (U = 1 eV on Cr), with Bader's analysis of the density", "program": "our DFT code", "known_error": "In our tests on over 100 crystals, our DFT code's and VASP's mean charges of an element differed by 0.01 e in the median, and by about 0.3 e at most, in perchlorates, where our DFT code's match a calculation with all the electrons."}, "notes": ["A Bader charge is not an oxidation state: in a salt it's usually smaller, and in an alloy it also counts how the atoms share the space.", "Our own script averages the atoms' charges, and gives any maximum of the density on a bond between two like atoms of a non-metal or metalloid to those atoms.", "Electrons between the atoms, as in an electride, count as an atom's unless the density has a maximum there.", "The remaining notes are on the crystal's structure and ground state.", "r²SCAN+U can choose the wrong magnetic order, or give one to a crystal that really has none."], "caution": "The crystal's structure or ground state is in some doubt; see the notes after the results.", "structure": {"cell": {"a": 7.393, "c": 3.939}, "sites": [["Rb", "1a", 0, 0, 0], ["Cr", "3g", 0.5, 0, 0.5], ["F", "3f", 0.5, 0, 0], ["F", "6m", 0.2024, 0.4048, 0.5]], "relaxed_in": "r²SCAN+U (U = 1 eV on Cr)", "starting_structure": "a calculated one from the Alexandria database"}, "values": {"mean_charges_e": {"Rb": 0.94, "Cr": 1.95, "F": -0.76}, "mean_basin_volumes_Å3": {"Rb": 28.7, "Cr": 8.1, "F": 14.8}}, "ground_state": {"method": "r²SCAN+U", "program": "our DFT code", "energy_above_hull_meV_per_atom": 3, "magnetic_order": "ferromagnetic"}, "notes_on_the_results": {"notes": ["The remaining notes are on the crystal's structure and ground state.", "The ground state's Fermi level lies about 0.7 eV above a gap of about 1.5 eV, with 1 electron between them for every 13 atoms.", "The crystal comes out as a metal with its U, which suits insulators: a U favours moments, and an order of charges or orbitals that would open a gap can be missed."]}, "run_times": {"this_property": ["Our DFT code, r²SCAN+U single point with Bader charges (13 atoms, 624 k-points, spin-polarised): 19 s on 16 vCPUs (Intel Xeon)."]}}